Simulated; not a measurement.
{"formula": "SnGeO4", "space_group": "Cmmm", "property": "lattice thermal conductivity", "of": {"temperature_K": 300}, "method": {"name": "the phonons' Boltzmann equation with three-phonon, four-phonon and isotope scattering, and wave-like tunnelling between branches, on forces from r²SCAN", "program": "The DFT code, phono3py 4.13 and FourPhonon 1.3, with our own scripts for the force constants", "known_error": "In our test of r²SCAN near 300 K on 44 crystals that are bonded in three dimensions, it lay typically 13% above single crystals' measured values and 50% above polycrystals', and one in ten was off by a factor of 2."}, "notes": ["Sn and Ge are ordered here on sites with like surroundings, over which a real sample may mix them at random. The conductivity is the ordered model's. Scattering by disorder is left out, so the disordered alloy's may be several times lower, above all where it mixes unlike masses.", "The conductivity is a mean over directions, for the perfect lattice as it is at 0 K, whether or not that survives to this temperature.", "The force constants were fitted to the forces in 156 randomly displaced supercells, with Born charges found by perturbation theory with r²SCAN.", "The strongest bonds set the cubic forces' share, which says little of a loosely held atom.", "The carriers' medians are weighted by the heat that each mode carries, and that of the free path needn't be the product of the other two. These medians follow whichever modes still carry the heat, so more scattering can raise them.", "Branches are counted from the lowest at each wavevector.", "The phonons' mesh has 2,142 wavevectors, and a listed mode's share of the heat is that of all its equivalent wavevectors together. The modes nearest Γ also stand for the longer waves that the mesh misses, so their shares, and those of the lowest frequencies, depend on the mesh.", "Tunnelling between branches is in the conductivity, and is left out of the shares of the heat and of the medians. Tunnelling isn't calculated again for any figure in grains, with one isotope or without four-phonon scattering.", "The grains' walls are taken to scatter every phonon.", "Wavevectors q are in the reciprocal axes of the conventional cell.", "The values leave out spin–orbit coupling.", "The remaining notes are on the crystal's structure and ground state.", "The gap of an oxide of Zn, Cd, In or tetravalent Sn in r²SCAN is often half the real one."], "structure": {"cell": {"a": 6.428, "b": 6.545, "c": 3.043}, "sites": [["Sn", "2a", 0, 0, 0], ["Ge", "2c", 0.5, 0, 0.5], ["O", "4h", 0.2084, 0, 0.5], ["O", "4i", 0, 0.3166, 0]], "relaxed_in": "r²SCAN", "starting_structure": "a calculated one from the Open Quantum Materials Database"}, "values": {"conductivity_W_per_m_K": 33, "conductivity_by_axis_W_per_m_K": {"a": 35, "b": 26, "c": 39}, "isotopically_pure_conductivity_W_per_m_K": 35, "conductivity_in_100_nm_grains_W_per_m_K": 18, "lattice_thermal_diffusivity_mm2_per_s": 12, "isochoric_heat_capacity_MJ_per_m3_K": 2.78, "heat_carriers": {"median_free_path_nm": 68, "median_speed_km_per_s": 4.3, "median_lifetime_ps": 14, "percent_of_heat_capacity_that_carries_half_the_heat": 1.8}, "frequency_below_which_heat_is_carried_cm-1": {"50%": 109, "90%": 249}, "percent_of_heat_by_frequency_cm-1": {"0 to 50": 16, "50 to 100": 30, "100 to 150": 23, "150 to 200": 13, "200 to 250": 7, "250 to 300": 4, "300 to 350": 2, "over 350": 4}, "percent_of_heat_by_branch": {"1": 27, "2": 27, "3": 24, "4": 7, "5": 4, "6": 2, "7 to 18": 8}, "modes_that_carry_the_most_heat": [{"branch": 2, "at": "q = (1/9, 0, 0)", "equivalent_wavevectors": 2, "frequency_cm-1": 29, "speed_km_per_s": 4.9, "lifetime_ps": 360, "percent_of_heat": 2.4}, {"branch": 2, "at": "q = (0, 0, 1/17)", "equivalent_wavevectors": 2, "frequency_cm-1": 31, "speed_km_per_s": 4.7, "lifetime_ps": 310, "percent_of_heat": 2.3}, {"branch": 1, "at": "q = (0, 1/7, 1/17)", "equivalent_wavevectors": 4, "frequency_cm-1": 37, "speed_km_per_s": 4.2, "lifetime_ps": 170, "percent_of_heat": 1.8}, {"branch": 3, "at": "q = (1/9, 1/7, 1/17)", "equivalent_wavevectors": 8, "frequency_cm-1": 83, "speed_km_per_s": 7.5, "lifetime_ps": 27, "percent_of_heat": 1.6}, {"branch": 3, "at": "q = (0, 0, 1/17)", "equivalent_wavevectors": 2, "frequency_cm-1": 55, "speed_km_per_s": 8.4, "lifetime_ps": 68, "percent_of_heat": 1.6}, {"branch": 2, "at": "q = (1/9, 1/7, 0)", "equivalent_wavevectors": 4, "frequency_cm-1": 52, "speed_km_per_s": 7.1, "lifetime_ps": 52, "percent_of_heat": 1.5}, {"branch": 3, "at": "q = (1/9, 0, 1/17)", "equivalent_wavevectors": 4, "frequency_cm-1": 75, "speed_km_per_s": 8.5, "lifetime_ps": 37, "percent_of_heat": 1.5}, {"branch": 3, "at": "q = (1/9, 0, 0)", "equivalent_wavevectors": 2, "frequency_cm-1": 49, "speed_km_per_s": 8.4, "lifetime_ps": 69, "percent_of_heat": 1.4}], "heat_capacity_weighted_anharmonic_linewidth_percent_of_frequency": 1.1, "cubic_forces_at_classical_thermal_displacements_percent_of_harmonic": 12, "four_phonon_percent_of_heat_carrying_phonons_scattering": 4, "tunnelling_percent_of_conductivity": 1}, "ground_state": {"method": "r²SCAN", "program": "dft", "energy_above_hull_meV_per_atom": 51, "magnetic_order": "none"}, "notes_on_the_results": {"notes": ["The conductivity would be 4% higher without four-phonon scattering, and 1% higher in the relaxation-time approximation.", "Our own correction for the longest sound waves, which phono3py's mesh samples poorly, gives 10% of the conductivity.", "A separate calculation of its harmonic spectrum, by frozen waves, found no imaginary mode at its own wavevectors."]}, "run_times": {"this_property": ["Drawing of randomly displaced supercells: 1 s on 4 vCPUs (Intel Xeon).", "r²SCAN single point, 158 runs: from 8 s (18 atoms, 3×3×3 k-mesh) to 29 s (30 atoms, 24 k-points) on 4 vCPUs, summing to 40 min.", "r²SCAN single point, 2 runs (30 atoms, 48 k-points): 10 s each on 16 vCPUs (AMD EPYC).", "r²SCAN DFPT permittivity and Born charges with their ground state (6 atoms, 216 k-points, 216-point k-mesh for the density and further k-points of its own for the field's response): 43 s on 4 vCPUs (Intel Xeon 6975P-C).", "phono3py and FourPhonon, phonon Boltzmann transport with three-phonon scattering and randomly sampled four-phonon processes, after a fit of force constants to given forces (6 atoms, 2,142 three-phonon q-points): 6.1 min on 16 vCPUs (AMD EPYC).", "Together these used 4.4 vCPU-hours."]}}